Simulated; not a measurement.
{"formula": "As2Se3", "space_group": "P-1", "property": "point defect", "of": {"defect": "Se on As's site", "site": ["As", "2i", 0.3925, 0.6878, 0.6667]}, "method": {"name": "DD-RSH-CAM supercell at one k-point, with the atoms held where r²SCAN+rVV10 left them after a search in PBEsol, and corrected for its size", "program": "VASP 6.6.1, with our DFT code for the band gap and the permittivities, and pydefect 0.10.1 for the correction"}, "notes": ["Charges from +1 to −1 were calculated, in a supercell of 60 atoms whose images lie 11.0 Å apart. There, at one mean-value k-point, away from Γ, VASP relaxed 14 defect structures with PBEsol, and then, with r²SCAN+rVV10, the best at each charge that the defect held. A relaxation stops, often at its first step in the second functional, once it is predicted to gain under 4 meV more in the first or 8 meV in the second, and that gain is counted. One that runs out of steps may have up to 50 meV left. The size correction (after Kumagai and Oba) uses a static permittivity of 7.2 to 10.2 by axis. Of three sites it is on the one that is lowest at a charge of +1, by 0.06 and 0.07 eV in PBEsol. Its other charges were started only there, and on another site its levels may differ. Of the four sites that As has, only three were calculated.", "VASP then ran DD-RSH-CAM on four of the defect's structures and on the perfect cell, with the atoms held. Those are the states that were stable in r²SCAN or might become so, and the hybrid hasn't tested any other charge. The valence-band top is the perfect cell's highest level, moved by r²SCAN's step from its k-point to the true top, and the gap of 2.1 eV is DD-RSH-CAM's by our DFT code. DD-RSH-CAM's share of exact exchange falls from 100% at short range to 13% at long range, which is the inverse of the crystal's electronic permittivity, and is half way between at 0.4 Å.", "Only the nearest neighbours are listed, so longer bonds may be left out.", "The remaining notes are on the crystal's structure and ground state.", "The gap in r²SCAN+rVV10 is typically 20 to 30% too narrow, by our tests."], "caution": "Some of these results are doubtful; see the notes after them.", "structure": {"cell": {"a": 6.063, "b": 9.103, "c": 10.547, "alpha": 102.12, "beta": 102.63, "gamma": 89.73}, "sites": [["As", "2i", 0.0573, 0.1292, 0.1643], ["As", "2i", 0.1786, 0.8173, 0.3373], ["As", "2i", 0.3925, 0.6878, 0.6667], ["As", "2i", 0.3942, 0.3701, 0.8275], ["Se", "2i", 0.0545, 0.2848, 0.8804], ["Se", "2i", 0.0854, 0.0779, 0.3829], ["Se", "2i", 0.2316, 0.3792, 0.2438], ["Se", "2i", 0.2604, 0.4275, 0.6104], ["Se", "2i", 0.3219, 0.7824, 0.8853], ["Se", "2i", 0.4955, 0.881, 0.2551]], "relaxed_in": "r²SCAN+rVV10", "starting_structure": "a guess, made by putting other elements into another crystal's structure, and relaxing or resizing it with learned potentials"}, "values": {"host_band_gap_eV": 2.14, "stable_charges": [1, 0, -1], "transition_levels": [{"charges": "+1/0", "above_valence_band_eV": 0.95, "below_conduction_band_eV": 1.19}, {"charges": "0/-1", "above_valence_band_eV": 1.1, "below_conduction_band_eV": 1.04}]}, "ground_state": {"method": "r²SCAN+rVV10", "program": "our DFT code", "energy_above_hull_meV_per_atom": 21, "magnetic_order": "none"}, "notes_on_the_results": {"notes": ["As the Fermi level rises through the gap, the defect's charge goes from +1 to 0, then −1. (+1/0) lies 0.95 eV above the valence-band top and 1.19 eV below the conduction-band bottom. (0/−1) lies 1.10 eV above the valence-band top and 1.04 eV below the conduction-band bottom.", "Counting from the valence-band top, the study from r²SCAN+rVV10's energies, in HSE06's gap of 1.9 eV, has (+1/0) unsettled at 0.63 eV; (0/−1) at 0.87 eV. That puts (0/−1) 1.04 eV below HSE06's conduction-band bottom. That study's energy at a charge of 0 isn't plain r²SCAN's, whose self-interaction tends to spread a carrier. The trapped hole's energy is taken from its orbital, as calculated in the same structure without that carrier.", "At a charge of +1, it has 3 Se at 2.40 to 2.45 Å, where As had 3 Se at 2.41 Å. At a charge of 0, with one unpaired electron and 84% of the atoms' spin on three Se, it has 3 Se at 2.37 to 2.58 Å, where As had 3 Se at 2.41 Å, and lies 0.6 Å off the site. At a charge of −1, it has 3 Se at 2.38 to 2.68 Å, where As had 3 Se at 2.41 Å, and lies 1.0 Å off the site, and one Se atom has moved 1.0 Å away from the defect's site.", "With self-interaction taken out, the study in r²SCAN traps a hole 0.87 eV from the valence-band top, at a charge of 0. Methods can differ by half an eV or more on such a carrier, even on one structure.", "At a charge of −1 at least one starting structure didn't settle, or rearranged the whole cell, and is left out.", "The charge 0 is stable by only 0.08 eV, which is within this method's error, so it may not be stable at all.", "The remaining notes are on the crystal's structure and ground state.", "The crystal lies 21 meV per atom above another structure of this formula, a measured one (COD 9011471) in space group P2_1/c."], "on_the_method": {"known_error": "This sort of defect wasn't checked systematically, but donors' levels deeper than 0.1 eV were 0.4 eV from measured ones on average, and anion vacancies' 0.2 eV."}}, "run_times": {"this_property": ["Our DFT code, r²SCAN DFPT permittivity and Born charges with their ground state (20 atoms, 36 k-points, further k-points of its own for the field's response): 2.0 min on 16 vCPUs (AMD EPYC).", "Our DFT code, RPA@r²SCAN dielectric matrix at one q-point with its ground state (20 atoms, 2 k-points, 2,315 empty bands, 100 eV screening cutoff): 2.5 min on 16 vCPUs (Intel Xeon).", "Our DFT code, DD-RSH-CAM single point (20 atoms, 30 k-points): 9.0 min on 32 vCPUs (Intel Xeon).", "Our DFT code, DD-RSH-CAM's screened stand-in single point with band energies (20 atoms, 30 k-points, bands at 4 k-points): 13 min on 32 vCPUs (Intel Xeon).", "Our DFT code, r²SCAN single point (20 atoms, 24 k-points): 25 s on 4 vCPUs (AMD EPYC).", "Our DFT code, r²SCAN single point (20 atoms, 72 k-points): 20 s on 16 vCPUs (AMD EPYC).", "Our DFT code, r²SCAN single point with band energies, 3 runs (20 atoms, 24 k-points): from 15 s (bands at 15 k-points) to 26 s (bands at 84 k-points) on 16 vCPUs (AMD EPYC), summing to 61 s.", "Our DFT code, HSE06 single point with band energies (20 atoms, 30 k-points, bands at 4 k-points): 6.8 min on 32 vCPUs (Intel Xeon).", "Our DFT code, r²SCAN single point with band energies (20 atoms, 45 k-points, bands at 4 k-points): 17 s on 16 vCPUs (Intel Xeon).", "Our DFT code, r²SCAN DFPT Γ-point phonons, permittivity and Born charges with their ground state (20 atoms, 36 k-points, further k-points of its own for the field's response): 4.5 min on 16 vCPUs (Intel Xeon).", "pydefect, finite-size charge corrections, 21 runs: 2 to 4 s each on 4 vCPUs (AMD EPYC), summing to 53 s.", "Its runs, timed or not, include those on the perfect crystal, and the semilocal search for the defect's structures."]}}